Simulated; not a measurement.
{"formula": "ThSb", "space_group": "Pm-3m", "property": "a calculation that gave no result", "of": {"calculation": "the spins' linear response", "settings": {"transition": "Curie", "functional": "r2SCAN"}}, "method": {"name": "the spins' linear response, for the crystal as relaxed in r²SCAN+rVV10", "program": "dft"}, "notes": ["The remaining notes are on the crystal's structure and ground state.", "A real form can lie above another if it is made at high pressure or temperature. DFT can also misrank two forms, as r²SCAN puts rutile above anatase, and hcp Co above bcc."], "caution": "The crystal's structure or ground state is in some doubt; see the notes after the results.", "structure": {"cell": {"a": 3.858}, "sites": [["Th", "1a", 0, 0, 0], ["Sb", "1b", 0.5, 0.5, 0.5]], "relaxed_in": "r²SCAN+rVV10", "starting_structure": "a calculated one from the Materials Project"}, "ground_state": {"method": "r²SCAN+rVV10", "program": "dft", "energy_above_hull_meV_per_atom": 137, "magnetic_order": "ferromagnetic", "kind_of_order_is_decided_in_this_method": false}, "notes_on_the_results": {"notes": ["The calculation in r²SCAN gave no ordering temperature. In this calculation the moments die, so there is nothing to couple.", "The remaining notes are on the crystal's structure and ground state.", "The crystal lies 137 meV per atom above another structure of this formula, a measured one (COD 9008745) in space group Fm-3m.", "The magnetic order is undecided, since the lowest states are too close to rank with confidence. DFT often gives a metal weak moments that the real one lacks, so this one's may not be real."]}, "run_times": {"this_calculation": ["r²SCAN single point (2 atoms, 256 k-points, spin-polarised, light settings): 4 s on 4 vCPUs (AMD EPYC)."]}}